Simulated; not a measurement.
{"formula": "MgSn4", "space_group": "P2_1/c", "property": "Bader charges", "method": {"name": "r²SCAN, with Bader's analysis of the density", "program": "our DFT code", "known_error": "In our tests on over 100 crystals, our DFT code's and VASP's mean charges of an element differed by 0.01 e in the median, and by about 0.3 e at most, in perchlorates, where our DFT code's match a calculation with all the electrons."}, "notes": ["Sites are numbered by element in the order of the structure's list, and are given only where an element's atoms differ by 0.05 e or more.", "A Bader charge is not an oxidation state: in a salt it's usually smaller, and in an alloy it also counts how the atoms share the space.", "Our own script averages the atoms' charges, and gives any maximum of the density on a bond between two like atoms of a non-metal or metalloid to those atoms.", "Electrons between the atoms, as in an electride, count as an atom's unless the density has a maximum there.", "The values leave out spin–orbit coupling.", "The remaining notes are on the crystal's structure and ground state.", "r²SCAN puts grey tin, the reference for Sn, about 0.1 eV per atom too far below white tin, the metal (against the real difference in Mehl et al., arXiv:2010.07168). So a metal's formation energy can be about 0.1 eV too high for each Sn atom, as our fit to measured intermetallics also finds, with a wide scatter. That changes its energy above the hull only where elemental Sn is a competing phase."], "values": {"mean_charges_e": {"Mg": 1.47, "Sn": -0.37}, "charges_of_unlike_sites_e": {"Sn1": -0.4, "Sn2": -0.33}, "mean_basin_volumes_Å3": {"Mg": 8.8, "Sn": 33.5}}, "structure": {"cell": {"a": 5.891, "b": 4.486, "c": 11.078, "beta": 102.75}, "sites": [["Mg", "2a", 0, 0, 0], ["Sn", "4e", 0.1438, 0.1113, 0.7185], ["Sn", "4e", 0.4672, 0.7438, 0.0803]], "relaxed_in": "r²SCAN", "starting_structure": "a calculated one from the Alexandria database"}, "ground_state": {"method": "r²SCAN", "program": "our DFT code", "energy_above_hull_meV_per_atom": 154, "magnetic_order": "none"}, "run_times": {"this_property": ["Our DFT code, r²SCAN single point with Bader charges (10 atoms, 324 k-points): 21 s on 16 vCPUs (Intel Xeon)."]}}